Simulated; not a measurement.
{"formula": "YCuO3", "space_group": "Pbcm", "property": "pair of antisites", "of": {"defect": "Cu and Y on each other's sites", "ends_as": "another defect, in which an exchanged atom lies far from the site that it was given", "charge": 0}, "method": {"name": "r²SCAN supercell, relaxed in a fixed cell", "program": "dft", "known_error": "It wasn't checked against measurement; in our tests larger cells changed it by up to 0.52 eV, and may change it by more where the two atoms aren't neighbours or leave their sites."}, "notes": ["Two nearby atoms of unlike elements, from among Cu and Y, were exchanged in a supercell of 120 atoms that repeats every 10.5 Å, and all atoms were relaxed in the fixed cell.", "Only the neutral defect was calculated, though in a crystal with a gap a charged one may cost less.", "The remaining notes are on the crystal's structure and ground state.", "In our tests on oxides and fluorides of Cu or Ag that is beyond divalent, the gap in r²SCAN was typically 45 to 65% narrower than HSE06's, which may itself be too wide."], "caution": "The crystal's structure or ground state is in some doubt; see the notes after the results.", "structure": {"cell": {"a": 3.749, "b": 12.207, "c": 5.274}, "sites": [["Y", "4d", 0.2442, 0.0823, 0.25], ["Cu", "4d", 0.4153, 0.8266, 0.25], ["O", "4c", 0.3449, 0.25, 0], ["O", "8e", 0.2454, 0.5814, 0.5114]], "relaxed_in": "r²SCAN", "starting_structure": "a calculated one from the Alexandria database"}, "values": {"energy_to_exchange_two_nearby_atoms_eV": 3.01}, "ground_state": {"method": "r²SCAN", "program": "dft", "energy_above_hull_meV_per_atom": 8, "magnetic_order": "none"}, "notes_on_the_results": {"notes": ["The cheapest pair is Cu–Y (3.19 Å), whose exchange takes 3.01 eV.", "The exchanged Cu ends 1.0 Å from the site that it was given, so the energy is that of what the swap turns into, and not of a plain pair of antisites. The distances that shorten by 0.4 Å or more, to under 3.6 Å, are 1 Y–Y from 3.87 to 3.22 Å, 4 Cu–O from 2.36 to 1.84 Å, 2 O–Y from 3.28 to 2.44 Å, 2 Cu–Y from 3.75 to 3.14 Å, 2 Cu–Y from 3.83 to 3.20 Å, 2 O–Y from 3.36 to 2.67 Å and 2 more, which may include new bonds. In all, 1 Cu and 1 Y move by 0.9 to 1.0 Å.", "The crystal's gap in r²SCAN is 1.33 eV, and the swap leaves no level deep in it, and no free electrons or holes. Its empty levels lie down to about 0.1 eV under the conduction band, and its filled levels lie up to about 0.2 eV above the valence band.", "A learned potential (PET-OMat) gave DFT its first guesses, and found no other low minimum by pushing the atoms around this pair, leaving aside any in which it goes back. Also relaxed: Cu–Y (3.24 Å), 0.05 eV higher; Cu–Y (3.13 Å), 0.87 eV higher.", "The remaining notes are on the crystal's structure and ground state.", "Only estimates put some other structures of this formula higher, so one may still be lower. They rest partly on a stored DFT result in the DFT code's r²SCAN+rVV10, shifted by a fit to the scale of the DFT code's r²SCAN, and partly on structures that a learned potential relaxed, and DFT didn't."]}, "run_times": {"this_property": ["The learned potential PET-OMat, relaxations of a supercell with an antisite pair (120 atoms, 3 defect positions): 1.9 min on 16 vCPUs (Intel Xeon).", "r²SCAN relaxation in a fixed cell, 4 runs (120 atoms, 4 k-points): from 37 s to 47 s (both of those: 5 steps) on 16 vCPUs (AMD EPYC), summing to 2.8 min.", "r²SCAN single point, 8 runs (120 atoms): from 46 s (4 k-points, spin-polarised) to 2.0 min (3×3×3 k-mesh) on 16 vCPUs (AMD EPYC), summing to 9.6 min.", "r²SCAN single point, 2 runs (20 atoms): 9 s (24 k-points) and 20 s (162 k-points) on 4 vCPUs (AMD EPYC).", "Together these used 3.8 vCPU-hours.", "Its runs, timed or not, include those on the perfect crystal."]}}